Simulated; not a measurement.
{"formula": "Cs3ScO3", "space_group": "P2_1/c", "property": "orbital make-up of the electronic states", "method": {"name": "r²SCAN+rVV10, with Löwdin's projections of the states", "program": "our DFT code", "known_error": "In our tests on 61 crystals, our DFT code and VASP agreed within 0.05 eV on a centre and 1 point on a share nine times in ten, but another choice of orbitals often changes a share by 10 to 60% of itself, and typically moves a centre by 0.1 eV, or by 0.3 for an early metal's d and 0.7 for a metal's p."}, "notes": ["Our DFT code projects the states on free atoms' orbitals, made orthogonal by Löwdin's method, and our own script averages over energy, so counts and shares are approximate.", "A shell's centre is the mean energy of the middle 80% of its filled states, over all its element's atoms, and its marks are the means around their 10% and 90% points. Its count includes its share of the bonds, so a formally empty shell has one too.", "What a shell has below the lowest energy that is counted, as in the 2s bands of N, O and F, is left out, so its count can be short.", "Energies are from the valence-band top, and states are counted down to −12 eV, or −17 for Cs 5p. A shell may have gaps between its marks, so its centre is a mean and needn't be a level. Weight in a distant band can pull a mark far out, and the centre too.", "The shares of the highest filled and the lowest empty state are means over any states that are degenerate with them. Those within 0.3 eV can differ, since a flatter band nearby can outweigh that state.", "The empty d shell of Cs isn't projected on, so the other atoms' shares take in part of that weight.", "The d shell of Sc is wide enough to take in part of the neighbours' states, so its weight in the filled states can be too high.", "These states are calculated without spin–orbit coupling, which would split Cs 5p.", "The remaining notes are on the crystal's structure and ground state.", "The gap in r²SCAN+rVV10 is typically 20 to 30% too narrow, by our tests."], "caution": "Some of these results are doubtful; see the notes after them.", "structure": {"cell": {"a": 8.056, "b": 7.248, "c": 11.672, "beta": 95.73}, "sites": [["Cs", "4e", 0.0482, 0.1178, 0.1553], ["Cs", "4e", 0.3512, 0.1658, 0.9265], ["Cs", "4e", 0.377, 0.6778, 0.8074], ["Sc", "4e", 0.1514, 0.5811, 0.0661], ["O", "4e", 0.0983, 0.0572, 0.4148], ["O", "4e", 0.2431, 0.6723, 0.5439], ["O", "4e", 0.2851, 0.0546, 0.6863]], "relaxed_in": "r²SCAN+rVV10", "starting_structure": "a calculated one from the Alexandria database"}, "values": {"filled_shells": {"Cs 5p": {"electrons_per_atom": 5.9, "centre_eV": -7.8, "lower_mark_eV": -8.6, "upper_mark_eV": -7.1}, "Sc 3d": {"electrons_per_atom": 1.4, "centre_eV": -1.23, "lower_mark_eV": -2.6, "upper_mark_eV": -0.6}, "O 2p": {"electrons_per_atom": 5.2, "centre_eV": -0.86, "lower_mark_eV": -1.8, "upper_mark_eV": -0.2}}, "shares_within_0.3_eV_of_the_valence_band_top_percent": {"O 2p": 93, "Sc 3d": 1, "the rest": 6}, "shares_within_0.3_eV_of_the_conduction_band_bottom_percent": {"Sc 3d": 16, "O 2p": 3, "the rest": 81}, "shares_of_the_highest_filled_state_percent": {"O 2p": 93, "the rest": 6}, "shares_of_the_lowest_empty_state_percent": {"Sc 3d": 10, "O 2p": 1, "the rest": 89}}, "ground_state": {"method": "r²SCAN+rVV10", "program": "our DFT code", "energy_above_hull_meV_per_atom": 2, "magnetic_order": "none"}, "notes_on_the_results": {"notes": ["The highest energy at which Cs 5p holds most of the states is −6.98 eV, and the next band begins 4.90 eV above that.", "The rest of the states lies in shells that aren't named, such as most elements' outer s, or in no orbital, as between the atoms. At the conduction-band bottom it is so large that the named shells are a poor description. Most metals' empty p shells aren't projected on, so their neighbours' counts and shares take in part of that weight.", "The remaining notes are on the crystal's structure and ground state.", "Only estimates put some other structures of this formula higher, so one may still be lower. They rest partly on a stored DFT result in our DFT code's r²SCAN, shifted by a fit to the scale of our DFT code's r²SCAN+rVV10, and partly on a structure that a learned potential relaxed, and DFT didn't."]}, "run_times": {"this_property": ["Our DFT code, r²SCAN+rVV10 single point with density of states (28 atoms, 36 k-points, 280-point k-mesh for the density of states): 2.3 min on 16 vCPUs (Intel Xeon)."]}}